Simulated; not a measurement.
{"formula": "YGe2", "space_group": "Cmmm", "property": "electron–phonon coupling and superconductivity", "method": {"name": "Harmonic phonons and their coupling to the electrons by linear response in r²SCAN, without spin–orbit coupling, and then the isotropic Eliashberg equations, with an assumed μ* of 0.13, the conventional value (arXiv:cond-mat/9604124), which we take at the phonons' root mean square energy", "program": "dft", "known_error": "In our tests on 39 superconductors it gave 0.3 to 5.5 times the measured transition temperature, and typically 1.3 times, on 20 its λ was typically 1.5 times the value inferred from experiment, and a few metals that hardly superconduct, or don't, got transitions of up to 12 K."}, "notes": ["The mesh of phonons stands for a supercell 12 Å wide. The electrons' smearing of 0.4 eV, with which the phonons were calculated, can hide a weak charge-density wave. For the sums over the Fermi surface, the phonons and their coupling were interpolated onto a much denser mesh.", "Our own script gets the gap at 0 K, which is Δ and not 2Δ, from the isotropic transition by Mitrović's fit, the coherence length from that gap, and the penetration depth from λ and the plasma energy, as means over directions for a crystal without defects."], "caution": "The crystal's structure or ground state is in some doubt; see the notes after the results.", "values": {"electron_phonon_coupling_lambda": 0.6, "lambda_by_the_element_that_moves": {"Y": 0.18, "Ge": 0.42}, "three_lowest_branches_share_of_lambda_percent": 35, "most_strongly_coupled_share_of_the_zone_that_gives_half_of_lambda_percent": 43, "superconducting_temperature_K": 1.6, "superconducting_temperature_at_other_mu_star_K": {"0.10": 2.3, "0.16": 0.98}, "superconducting_temperature_anisotropic_K": 1.7, "superconducting_temperature_by_mcmillans_formula_K": 1.8, "superconducting_temperature_by_allen_and_dynes_formula_K": 1.9, "superconducting_gap_meV": 0.24, "gap_spread_percent": 54, "london_penetration_depth_nm": 68, "coherence_length_nm": 350, "sommerfeld_coefficient_with_phonon_enhancement_mJ_per_K2_per_mol_of_formula_units": 3.1, "states_of_both_spins_at_fermi_level_per_eV_per_atom": 0.27, "plasma_energy_eV": 3.6, "root_mean_square_fermi_speed_1e6_m_per_s": 0.63, "coupling_weighted_logarithmic_mean_phonon_energy_meV": 9.9, "coupling_weighted_root_mean_square_phonon_energy_meV": 13, "lambda_times_mean_square_phonon_energy_meV2": 110, "phonon_energy_below_which_half_of_lambda_lies_meV": 10, "highest_phonon_energy_meV": 30}, "measured": ["Measured on Ge2Y (Cc (tetragonal), I41/amd): superconducting temperature 3.8 K.", "Measured on Ge2Y (phase not stated): superconducting temperature 3.8 K."], "structure": {"cell": {"a": 4.058, "b": 31.91, "c": 3.956}, "sites": [["Y", "4i", 0, 0.4298, 0], ["Y", "4j", 0, 0.3125, 0.5], ["Ge", "2a", 0, 0, 0], ["Ge", "2c", 0.5, 0, 0.5], ["Ge", "4i", 0, 0.1479, 0], ["Ge", "4i", 0, 0.2271, 0], ["Ge", "4j", 0, 0.0995, 0.5]], "relaxed_in": "r²SCAN", "starting_structure": "a calculated one from the Materials Cloud three-dimensional crystals database, as copied in the data set Massive Atomic Diversity"}, "ground_state": {"method": "r²SCAN", "program": "dft", "energy_above_hull_meV_per_atom": 75, "magnetic_order": "none"}, "notes_on_the_results": {"notes": ["The anisotropic transition temperature is from equations that let the gap vary over the Fermi surface, and follow the density of states away from the Fermi level. At a quarter of that temperature, the middle 90% of the states at the Fermi level have gaps of 0.18 to 0.32 meV, a spread of 54% of their mean.", "With an eighth of the points on the mesh for the Fermi surface, λ comes out within 1%, and the transition within 0.1 K. The full mesh's density of states is within 3% of the converged one. The phonons' own mesh wasn't refined. The phonons were calculated directly at none of the wavevectors that would double the primitive cell, so an instability there could be missed.", "The remaining notes are on the crystal's structure and ground state.", "Another structure of this formula, one built by analogy with a form of TmGe₂, in space group Cmcm, lies 42 meV per atom below the crystal."]}, "run_times": {"this_property": ["r²SCAN single point, 2 runs (12 atoms): 10 s (42 k-points) and 38 s (336 k-points) on 4 vCPUs (AMD EPYC).", "r²SCAN relaxation (12 atoms, 160 k-points, 3 steps): 11 s on 16 vCPUs (AMD EPYC).", "r²SCAN DFPT electron–phonon coupling with its ground state, Boltzmann resistivity and Eliashberg equations (12 atoms, 243 k-points, 9-point q-mesh, 4,608-point fine k- and q-mesh): 3.8 h on 60 vCPUs (Intel Xeon).", "Together these used 225 vCPU-hours."]}}